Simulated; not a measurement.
{"formula": "Sr2Pd3Sn4", "space_group": "Fmmm", "property": "plasma frequency and Fermi velocity", "method": {"name": "r²SCAN", "program": "The DFT code and BoltzTraP2 26.3.1", "known_error": "In our tests on 28 metals, its plasma frequencies missed the measured ones by 13% in the median and were mostly too high, most of all in the magnets Fe and FeSn, at 1.7 and 2.6 times the measured."}, "notes": ["BoltzTraP2 interpolated the bands from 1144 irreducible k-points. The sums over the Fermi surface are at 300 K, without spin–orbit coupling. The plasma frequency is Drude's, unscreened. All electrons are taken to have one mean free path λ, which isn't calculated. Correlations that make electrons heavier are left out."], "values": {"plasma_frequency_eV": 3.81, "rms_fermi_velocity_1e5_m_per_s": 5.27, "resistivity_times_mean_free_path_1e-16_ohm_m2": 19.0, "lowest_plasma_frequency_eV": 3.46, "highest_plasma_frequency_eV": 4.32, "resistivity_times_mean_free_path_along_best_axis_1e-16_ohm_m2": 15.3, "resistivity_times_mean_free_path_along_worst_axis_1e-16_ohm_m2": 22.0}, "structure": {"cell": {"a": 5.975, "b": 10.656, "c": 13.658}, "sites": [["Sr", "8i", 0, 0, 0.368], ["Pd", "4a", 0, 0, 0], ["Pd", "8e", 0.25, 0.25, 0], ["Sn", "16m", 0, 0.1714, 0.1529]], "relaxed_in": "r²SCAN", "starting_structure": "a calculated one from the Alexandria database"}, "ground_state": {"method": "r²SCAN", "program": "dft", "energy_above_hull_meV_per_atom": 125, "magnetic_order": "none"}, "notes_on_the_results": {"notes": ["The plasma frequency is 4.32 eV along b, 3.58 along c and 3.46 along a, with a root mean square of 3.81. On their own k-mesh, these sums have 0.48 states per eV and atom at the Fermi level.", "The resistivity times λ is 15.3 × 10⁻¹⁶ Ω m² along b, 21.4 along c and 22.0 along a, with a harmonic mean of 19.0."]}, "run_times": {"this_property": ["r²SCAN single point with band energies, 7 runs (9 atoms, 240 k-points): from 9 s (bands at 77 k-points) to 24 s (bands at 1,144 k-points) on 16 vCPUs (AMD EPYC), summing to 1.8 min.", "BoltzTraP2, band interpolation and Boltzmann transport, 4 runs (9 atoms, 5 bands): from 4 s (77 irreducible k-points) to 9 s (1,144 irreducible k-points) on 4 vCPUs (Intel Xeon), summing to 25 s.", "Together these used 30 vCPU-minutes."]}}